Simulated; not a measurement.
{"formula": "CsV4S8", "space_group": "C2", "property": "band gap", "method": {"name": "HSE06, without phonons or spin–orbit coupling", "program": "dft", "known_error": "In our tests on 44 magnetic insulators of 3d metals, HSE06 missed the measured gap, mostly an edge of absorption, by 0.7 eV on average, and was usually too wide."}, "notes": ["The least direct gap is taken within one spin.", "HSE06 can open a false gap in a magnetic chalcogenide, pnictide or intermetallic compound of V, Cr, Fe, Co or Ni that is really a metal, or make a real gap far too wide: in one of our tests three times the measured one.", "Coordinates of k are in the reciprocal axes of the conventional cell.", "The remaining notes are on the crystal's structure and ground state.", "r²SCAN can choose the wrong magnetic order, or give one to a crystal that really has none."], "caution": "The crystal's structure or ground state is in some doubt; see the notes after the results.", "values": {"band_gap_eV": 0.58, "gap_type": "indirect, but nearly direct", "valence_top_at": "zone-boundary point k = (0, 0, 0.5)", "conduction_bottom_at": "Γ", "least_direct_gap_eV": 0.61, "least_direct_gap_at": "Γ"}, "structure": {"cell": {"a": 11.599, "b": 6.67, "c": 9.542, "beta": 114.41}, "sites": [["Cs", "2a", 0, 0, 0], ["V", "2b", 0, 0.4563, 0.5], ["V", "2b", 0, 0.9139, 0.5], ["V", "4c", 0.2373, 0.6893, 0.5129], ["S", "4c", 0.0255, 0.6836, 0.3288], ["S", "4c", 0.0374, 0.1851, 0.3545], ["S", "4c", 0.2198, 0.4241, 0.6586], ["S", "4c", 0.2208, 0.9351, 0.6638]], "relaxed_in": "r²SCAN", "starting_structure": "a calculated one from the Alexandria database"}, "ground_state": {"method": "r²SCAN", "program": "dft", "energy_above_hull_meV_per_atom": 0, "band_gap_eV": 0.19, "magnetic_order": "ferromagnetic", "kind_of_order_is_decided_in_this_method": false}, "notes_on_the_results": {"notes": ["Both edges belong to the majority spin.", "The remaining notes are on the crystal's structure and ground state.", "The crystal's relaxation began in space group R-3m with 13 atoms in the primitive cell, and didn't keep that symmetry.", "The magnetic order is undecided, since an order that lay near or below parallel spins in rougher runs has no final run on this structure.", "Calculated moments can open a gap as narrow as this crystal's in one that is really a metal, as r²SCAN's do in TaSe₂, though a real gap may also be wider."]}, "run_times": {"this_property": ["HSE06 single point with band energies, 2 runs (13 atoms, 18 k-points, bands at 5 k-points, spin-polarised): 2.2 to 4.3 min each on 16 vCPUs (Intel Xeon).", "PBEsol+U single point (13 atoms, 12 k-points, spin-polarised): 31 s on 4 vCPUs (Intel Xeon).", "PBEsol+U single point, 5 runs (13 atoms, 12 k-points, spin-polarised): 4 s to 2.0 min each on 16 vCPUs (Intel Xeon), summing to 4.2 min.", "PBEsol+U search for the lowest filling of the orbitals (13 atoms, 12 k-points, spin-polarised, light settings): 1.8 min on 4 vCPUs (Intel Xeon).", "HSE06 single point with band energies (13 atoms, 18 k-points, bands at 5 k-points, spin-polarised): 8.7 min on 16 vCPUs (Intel Xeon).", "Together these used 5.3 vCPU-hours."]}}